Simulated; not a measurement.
{"property": "adsorption energy", "adsorbate": "SO2", "adsorbate_name": "sulfur dioxide", "adsorbate_formula": "O2S", "surface": "bare Ir(111)", "series": ["Adsorption of SO2 on the close-packed faces of bare metals, changing the metal"], "definition": "The energy of the slab with one adsorbate, less those of the relaxed clean slab and the free adsorbate, so that a negative one means binding. It has no zero-point, thermal or spin–orbit term.", "method": "Plane-wave PAW DFT, with a dipole correction and Gaussian smearing of 0.2 eV, extrapolated to none. r²SCAN+rVV10 relaxed the slabs at a cutoff of 570 eV with a shifted 2×2 mesh, and their energies are single points with a shifted 3×3 mesh. rev-vdW-DF2 and vdW-DF2 each relaxed the lowest structure and its references again, with no search of its own (so a looser form may be lower in it) and with the slab scaled to its own lattice, at 510 eV (570 for vdW-DF2). The free adsorbate is in a box, at Γ with 0.01 eV of smearing. The DFT code's cutoffs are the middle of a smooth edge, and its single points have its search for lower electronic states. The slab's runs have no spin.", "slab": "The slab was cut from the bulk crystal, with 4 atomic layers. The lowest 2 are held at the bulk's places. Its cell has 64 Ir, and one adsorbate on one side, which is 0.98 per nm².", "search": "The learned potential PET-MAD with D3 and another learned potential proposed poses from 208 starts and 24 further moves. DFT took a few steps in 10 trials, and went on to relax 4. The search was for the whole molecule, and didn't look for its reactions, whose products may lie much lower. Starts were put in contact, so a barrier may lie between the gas and a structure here.", "known_errors": "Against 16 measured energies of NH₃ and small organic molecules on Cu, Ag, Au and Pt, r²SCAN+rVV10 failed our check. It missed them by 0.22 eV on average (31% of their mean), always binding too strongly, and changes between like cases by 0.22 eV (42%). The other methods' errors in the energies were 11% in rev-vdW-DF2, 34% in vdW-DF2 and 55% in RPBE (4 cases). Against the RPA on its own structures, on Cu, Ru, Mo and TiN, r²SCAN+rVV10 bound molecules more strongly by 0.42 eV on average (44%, in 38 cases), and atoms and radicals by 0.45 eV (12%, in 17). rev-vdW-DF2 did so by 21% and 13%. In 70 random cases, two searches that were at least as thorough as this one differed by over 0.05 eV in five (by up to 1.2 eV, or about 50%), and in a sixth only one of them found a minimum with the molecule whole. So a lower structure is missed in a few per cent or more. In 25 cases, 1.3 to 2 times the area moved the energy by 0.02 eV on average (1%), and 0.19 at most. On ten metallic faces two more held layers moved CO's and O's energies by 0.06 eV on average (2%), and by 0.13 at most. ", "adsorption_energy_eV": {"r²SCAN+rVV10": -2.07, "rev-vdW-DF2": -1.63}, "log10_of_the_desorption_rate_per_s": {"about": "Only an estimate, which takes the binding energy for the barrier. Its prefactor of 1e16 per second is assumed, and could be off by two or three powers of ten. Each 0.1 eV of error in the energy is about another, and r²SCAN+rVV10 mostly binds too strongly, so the true rate is probably higher, and may lie outside the range. A reaction may come first.", "150 °C": {"r²SCAN+rVV10": -9, "range_over_the_functionals": [-9, 6]}, "300 °C": {"r²SCAN+rVV10": -2, "range_over_the_functionals": [-2, 9]}}, "in_r²SCAN+rVV10": {"geometry": {"about": "A bond here is a distance within 0.4 Å of the sum of two covalent radii, or 0.3 Å with H.", "binding": "Its S is bonded to 2 Ir of the surface; 1 of its O is bonded to 1 Ir of the surface.", "bonds_to_the_surface": {"adsorbate S (which had bonds to 2 O) to surface Ir": {"ang": [2.27, 2.27], "bond_index_ICOBI": [0.5, 0.5]}, "adsorbate O (which had bonds to 1 S) to surface Ir": {"ang": [2.14], "bond_index_ICOBI": [0.33]}}, "height_of_its_lowest_S_over_the_outermost_Ir_ang": 1.85, "its_most_changed_bonds_free_and_adsorbed_ang": {"S–O": [[1.437, 1.535], [1.437, 1.442]]}, "angles_free_and_adsorbed_deg": {"at its bonded S": [[119.1], [112.7]]}, "largest_move_in_the_slab_but_for_H_ang": {"Ir": 0.11}, "shortest_distance_to_its_periodic_images_ang": 8.99}, "parts_of_the_energy_eV": {"straining_the_slab": 0.21, "straining_the_adsorbate": 0.3, "joining_the_two_in_those_shapes": -2.58}, "rVV10's_term_within_the_whole_eV": -0.33, "bader_charges_e": {"net_on_the_adsorbate's_atoms": -0.44, "at_its_closest_bonds_before_and_after": {"adsorbate S (which had bonds to 2 O)": [2.46, 1.98], "adsorbate O (which had bonds to 1 S)": [-1.23, -1.17], "surface Ir": [-0.07, -0.01]}}, "dipole_of_the_free_adsorbate_debye": 1.56, "work_function_clean_and_covered_eV": [5.63, 6.15], "d_band_centre_of_the_clean_site_from_the_fermi_level_eV": {"Ir": -2.32}, "vibrations": {"about": "Harmonic and unscaled. The slab is fixed but for atoms bonded to the adsorbate (unless 6.5 or more times as heavy as their partner), so some modes are partly the slab's. The zero-point change is with all of it fixed. The adsorbed list has only modes with over 12% of their kinetic energy on the adsorbate. Modes against the surface are rough, and those under 100 cm⁻¹ aren't listed.", "free_per_cm": [1369, 1166, 519], "adsorbed_per_cm": [1249, 880, 534, 347, 327, 259, 227, 171, 170, 136, 107, 101], "change_of_zero_point_energy_on_adsorption_eV": 0.06}, "other_relaxed_structures": [{"binding": "Its S is bonded to 1 Ir of the surface; 2 of its O are each bonded to 1 Ir of the surface.", "closest_bonds": ["adsorbate S (which had bonds to 2 O) to surface Ir, 2.31 Å", "adsorbate O (which had bonds to 1 S) to surface Ir, 2.09 Å"], "energy_from_the_same_zero_eV": -1.97}], "structure": {"about": "In Å, from the slab's nearest atom, with z along the outward normal.", "cell_ang": [[10.844, 0.0, 0.0], [-5.422, 9.391, 0.0], [0.0, 0.0, 24.0]], "adsorbate": ["O 0.00 0.55 2.07", "S -0.01 2.07 1.82", "O 0.00 2.84 3.03"], "nearest_atoms_of_the_slab": ["Ir 0.00 0.00 0.00", "Ir -1.39 2.43 0.06", "Ir 1.38 2.43 0.05", "Ir -0.01 4.81 -0.05", "Ir 2.74 0.05 -0.05", "Ir -2.75 0.05 -0.05", "Ir -1.37 -2.30 -0.05", "Ir 1.36 -2.30 -0.05", "Ir 0.00 3.19 -2.21", "Ir 2.71 4.76 -0.05"]}}, "as_the_other_functionals_relaxed_it": {"rev-vdW-DF2": {"lattice_longer_by_percent": 0.6, "bond_from_its_S_to_Ir_ang": 2.29}, "vdW-DF2": {"lattice_longer_by_percent": 4.0, "bond_from_its_S_to_Ir_ang": 2.37}}, "orbital_levels_from_the_vacuum_eV": {"about": "An empty level within 1.2 eV of the vacuum is left out.", "r²SCAN+rVV10": {"free_adsorbate": {"highest_filled": -8.32, "lowest_empty": -4.34}}}, "runs_below": "They are those on the slab with its adsorbate, and any that ran out of memory. The references' had like inputs, and are left out with their warnings. The first steps were stopped after six on purpose, which the DFT code can call a failure.", "run_times": ["relaxations with a learned potential, and not DFT (67 atoms): 17 s on one shared H100.", "search for poses with the learned potential PET-MAD-S 1.6.0 and D3 (67 atoms): 317 s on 16 vCPUs (Intel Xeon).", "r²SCAN+rVV10 first steps from several poses in the DFT code, 3 runs (67 atoms): 359 to 1,549 s each on 8 vCPUs (AMD EPYC, Intel Xeon).", "r²SCAN+rVV10 relaxation, 3 runs (67 atoms): 187 to 324 s each on 8 vCPUs (AMD EPYC, Intel Xeon).", "r²SCAN+rVV10 forces at displaced structures, for vibrations, in the DFT code (67 atoms): 1,514 s on 8 vCPUs (AMD EPYC).", "r²SCAN+rVV10 single point, 3 runs (67 atoms): 330 to 1,854 s each on 8 vCPUs (AMD EPYC, Intel Xeon).", "rev-vdW-DF2 relaxation (67 atoms): 101 s on 8 vCPUs (AMD EPYC).", "rev-vdW-DF2 single point (67 atoms): 82 s on 8 vCPUs (AMD EPYC).", "vdW-DF2 relaxation (67 atoms): 179 s on 8 vCPUs (AMD EPYC).", "vdW-DF2 single point (67 atoms): 240 s on 8 vCPUs (Intel Xeon)."]}